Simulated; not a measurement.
{"formula": "RbH2PO4", "space_group": "I-42d", "property": "the elastic constants, and the bulk, shear and Young's moduli, in a hybrid", "method": {"name": "small strains in a hybrid, starting from the crystal as relaxed in HSEsol", "program": "dft", "run_in": "HSEsol", "in_general": "The crystal is strained slightly along each independent direction, in the hybrid that relaxed it and its own magnetic order. Each cell's atoms are relaxed on a coarse k-mesh, and r²SCAN's change of stress on a fine one corrects for that, except in a magnetic or correlated insulator, or where a strain nearly closes r²SCAN's gap. The moduli are Hill's means at 0 K. The DFT code relaxes the crystal and each strained cell's atoms, and gives the stresses. Our own scripts combine them and fit the constants.", "caveats": ["In the real crystal, the H of each of the shortest hydrogen bonds lies in one of two places at random. Here it lies midway between them."]}, "structure": {"cell": {"a": 7.546, "c": 7.202}, "sites": [["Rb", "4a", 0, 0, 0], ["H", "8d", 0.3646, 0.25, 0.125], ["P", "4b", 0, 0, 0.5], ["O", "16e", 0.0921, 0.6394, 0.8717]], "relaxed_in": "HSEsol", "starting_structure": "a calculated one from the Materials Project"}, "values": {"bulk_modulus_in_GPa": null, "shear_modulus_in_GPa": null, "Young's_modulus_in_GPa": null}, "notes_on_the_results": {"notes": ["There are no elastic constants in HSEsol. The strained cells are first relaxed in r²SCAN, from the hybrid's structure. There a strain of about 1% moves atoms by up to 0.24 Å, too far for the stresses to be taken as linear in it, and one cell gains 9 meV per atom by that. So in that functional, and at that lattice, the crystal is very soft along that motion, or unstable."]}, "run_times": {"this_calculation": ["r²SCAN relaxation in a fixed cell for the elastic constants, 5 runs (16 atoms, 5×5×5 k-mesh): from 26 s (6 steps) to 1.8 min (20 steps) on 16 vCPUs, summing to 5.9 min."]}}